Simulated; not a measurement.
{"subject": "Diffusion of one Fe adatom at a B step (with a triangular microfacet) of Ti(0001)", "series": ["Adatoms at a B step (with a triangular microfacet) of Ti(0001), in which the adatom changes", "Fe adatoms at a B step (with a triangular microfacet) of metals' close-packed faces, in which the substrate's metal changes"], "substrate": "The cell has Ti₁₀₈ and one adatom, in 8.70 × 20.62 Å at 90°, and is 25.3 Å high. It was cut from the hcp crystal (a = 2.901 Å in PBEsol, and r²SCAN+rVV10's c/a of 1.580), with close-packed rows along x, and its lowest 54 atoms are held. The slab is the vicinal (1 0 -1 8) face, whose straight steps have no kinks and lie only four or five rows apart. In PBEsol the slab's moments of over 0.3 μB are of both signs. The clean slab was relaxed in each semilocal method, also from one random shake, which found nothing lower by over 0.02 eV. No other reconstruction was tried, whatever the real face does.", "method": {"PBEsol": "Plane-wave PAW in the DFT code, with a cutoff of 420 eV (the middle of a smooth one), 4 × 2 k-points shifted off Γ, Gaussian smearing of 0.15 eV extrapolated to zero, and a dipole correction. Spin is collinear, with a free moment. Each site and saddle is converged to 0.03 eV/Å on DFT's own forces, and each saddle's DFT curvature along its path is negative or nearly zero, unless a doubt says otherwise. Forces had an SCF tolerance of 1e-6 eV an atom, which is looser than the default. Each energy had the default, and the program's search for lower electronic states. In a magnetic slab that search keeps the order of the slab's moments.", "r²SCAN+rVV10": "Converged in the same way at its own lattice constant (+0.9%), with a cutoff of 510 eV. PBEsol's points didn't give its barriers, so it had a search of its own, from those paths.", "RPBE": "Converged in the same way at its own lattice constant (+2.3%), with a cutoff of 420 eV. PBEsol's points didn't give its barriers, so it had a search of its own, from those paths.", "search": "The learned potential PET-OMat-S v1.0.0, corrected to this case's 55 PBEsol points, proposed the structures. From 21 unlike places it found 4 sites and traced 4 paths between sites, and 1 exchange with one surface atom, of which DFT followed the lowest if it came within about 0.6 eV of the hops. Every energy here is DFT's, but which sites a saddle joins, and the stability of each point in other directions, rest on that corrected potential.", "left_out": "The energies have no zero-point or thermal part, and no spin–orbit coupling. The cell is neutral, and the surface has no defects but those named."}, "known_errors": ["Against 5 measured barriers along steps, r²SCAN+rVV10's median error is 35% (0.27 eV), and against 10 measured Ehrlich–Schwoebel barriers it is 0.15 eV (120% of their mean size), with 0.68 eV the worst. PBEsol's are 39% and 136%, and RPBE's 30% and 98%. Always guessing the median measured value would err by 18% and 0.05 eV (44%), so both miss our marks. It was noticed afterwards that one measured descent probably counts from a trap at the step's brink. Counted so, r²SCAN+rVV10's median error falls to 0.10 eV (85%), which still misses. Real steps have kinks, at which descent can be easier. On flat faces, mostly of metals, r²SCAN+rVV10's barriers have a median error of 26% against 87 measurements, which misses our mark of 20%.", "Against 26 measured adsorption energies of metal atoms, nearly all on metals, r²SCAN+rVV10's median error is 26% (0.53 eV; always guessing the measured median gives 15%), and it binds too strongly in 21. That misses our mark of 10%.", "A harder search from other starts, begun on another potential, was made for 7 random cases of this sort (1 slower one had not ended, and may do worse). It changed none of 27 barriers by over 0.03 eV, and 1 more had a value in only one of the searches. Rearranged structures are only met by chance, and it met one over 0.1 eV below the usual search's lowest in none of those cases.", "In 4 random cases at steps, one more layer with a finer k-mesh and more vacuum changed barriers by a mean of 0.02 eV (4% of their mean size) and at most 0.05 eV, and adsorption energies by a mean of 0.01 eV (1% or less of their mean size) and at most 0.01 eV. It changed one case's Ehrlich–Schwoebel barriers by more, from +0.09 to -0.06 eV by a hop, and from -0.07 to -0.16 by exchange. Wider terraces weren't tried. "], "meanings": "An adsorption energy is from the clean slab and the free atom, and is negative where the atom binds. The terrace's hop runs along the step, between the first and second rows behind the edge's own. A barrier for descending counts from the lowest site at the brink, or from the terrace's if the brink has none. An Ehrlich–Schwoebel barrier is the descent's saddle less that of the terrace's hop. In an exchange the adatom takes the place of an atom of the edge, and pushes it out to the step's foot. Exchange on the terrace and along the foot isn't covered, though on some (100) faces it is the terrace's easier move.", "doubts": ["Some of these results are doubtful; see the notes after them."], "energies_eV": {"barrier for hopping on the terrace": {"PBEsol": 0.25, "RPBE": 0.143}, "barrier for hopping along the step's foot": {"PBEsol": 0.237, "r²SCAN+rVV10": 0.134, "RPBE": 0.164}, "barrier for descending by a hop": {"PBEsol": 1.271, "r²SCAN+rVV10": 1.351, "RPBE": 1.266}, "Ehrlich–Schwoebel barrier, by a hop": {"PBEsol": 1.007, "RPBE": 1.042}, "barrier for descending by exchange": {"PBEsol": 0.219, "r²SCAN+rVV10": 0.189, "RPBE": 0.237}, "Ehrlich–Schwoebel barrier, by exchange": {"PBEsol": -0.045, "RPBE": 0.013}, "energy at the step's foot, from the terrace": {"PBEsol": -0.763, "RPBE": -0.596}, "adsorption energy at the step's foot": {"PBEsol": -5.948, "r²SCAN+rVV10": -4.574, "RPBE": -4.381}}, "not_found": ["r²SCAN+rVV10 has no barrier for hopping on the terrace, as its search found no stable site or no path for that."], "agreement_between_methods": ["The barrier for hopping along the step's foot spans 0.103 eV among these 3 methods, or 58% of their mean size.", "The adsorption energy at the step's foot spans 1.567 eV among these 3 methods, or 32% of their mean size.", "Of descent by a hop and descent by exchange, descent by exchange is lower in PBEsol, r²SCAN+rVV10 and RPBE."], "rates_per_second": {"about": "At 25, 100, 250 and 400 °C, for crossing one copy of that saddle from the site that its barrier counts from, by transition-state theory with no tunnelling or recrossing. Every method takes PBEsol's prefactors, which treat the adatom alone, on a held slab, as a quantum harmonic oscillator. The prefactors haven't been checked against measurements, and an error of 0.1 eV in a barrier changes a rate 49-fold at 25 °C and 5.6-fold at 400 °C.", "hopping on the terrace": {"prefactor": "2.8e12, 2.8e12, 2.8e12, 2.8e12 (from vibrations of 2.2, 3.4 and 7.8 THz at the site, and 3.0 and 7.4 THz across the saddle)", "note": "The barrier is under 3 kT from 400 °C in RPBE. The motion is then no longer by separate hops, and the rate is only a scale.", "PBEsol": "1.7e8, 1.2e9, 1.1e10, 3.7e10", "RPBE": "1.1e10, 3.2e10, 1.2e11, 2.3e11", "fastest_over_slowest": "64, 28, 11, 6.3"}, "hopping along the step's foot": {"prefactor": "2.8e12, 2.8e12, 2.8e12, 2.8e12 (assumed to be that for hopping on the terrace, so these rates may be tenfold off or more)", "note": "The barrier is under 3 kT from 250 °C in r²SCAN+rVV10, and from 400 °C in RPBE. The motion is then no longer by separate hops, and the rate is only a scale.", "PBEsol": "2.8e8, 1.7e9, 1.4e10, 4.6e10", "r²SCAN+rVV10": "1.5e10, 4.3e10, 1.4e11, 2.7e11", "RPBE": "4.7e9, 1.7e10, 7.3e10, 1.6e11", "fastest_over_slowest": "55, 25, 9.8, 5.9"}, "descending by a hop": {"prefactor": "2.7e12, 2.7e12, 2.6e12, 2.6e12 (from vibrations of 2.0, 3.7 and 7.9 THz at the site, and 3.7 and 6.0 THz across the saddle)", "PBEsol": "8.8e-10, 1.8e-5, 1.5e0, 8.0e2", "r²SCAN+rVV10": "3.9e-11, 1.5e-6, 2.6e-1, 2.0e2", "RPBE": "1.1e-9, 2.1e-5, 1.7e0, 8.7e2", "fastest_over_slowest": "27, 14, 6.6, 4.3"}, "descending by exchange": {"prefactor": "2.8e12, 2.8e12, 2.8e12, 2.8e12 (assumed to be that for hopping on the terrace, so these rates may be tenfold off or more)", "PBEsol": "5.5e8, 3.1e9, 2.1e10, 6.3e10", "r²SCAN+rVV10": "1.8e9, 7.8e9, 4.2e10, 1.1e11", "RPBE": "2.8e8, 1.7e9, 1.4e10, 4.6e10", "fastest_over_slowest": "6.5, 4.4, 2.9, 2.3"}}, "sites_and_saddles_in_PBEsol": {"terrace site": {"nearest_neighbours_A": "1 Ti at 2.16, 1 Ti at 2.18, 1 Ti at 2.39", "distance_beyond_the_edge's_row_A": -3.58, "height_over_the_edge's_row_A": 1.61, "most_displaced_atom_of_the_slab": "Ti, by 0.22 Å", "adatom's_Hirshfeld_moment_muB_along_the_top_layer's": 0.01, "change_in_the_work_function_eV": -0.04, "atoms_around_the_adatom_A": "Fe 0.00 0.00 0.00; Ti -0.31 -1.10 -1.84; Ti 1.13 1.34 -1.30; Ti -1.66 1.28 -1.15; Ti 2.43 -1.11 -1.61; Ti -3.18 -1.16 -1.68; Ti -0.30 3.76 -0.79; Ti 1.18 0.07 -3.79; Ti -0.37 2.48 -3.25; Ti -1.83 0.09 -3.72"}, "saddle on the terrace": {"energy_over_the_terrace_site_eV": 0.25, "nearest_neighbours_A": "1 Ti at 2.11, 2 Ti at 2.34", "distance_beyond_the_edge's_row_A": -3.81, "height_over_the_edge's_row_A": 1.63, "most_displaced_atom_of_the_slab": "Ti, by 0.22 Å", "adatom's_Hirshfeld_moment_muB_along_the_top_layer's": 0.07, "change_in_the_work_function_eV": -0.03, "adatom's_rough_share_of_the_motion_along_the_path": 0.8, "atoms_around_the_adatom_A": "Fe 0.00 0.00 0.00; Ti 0.00 1.61 -1.37; Ti -1.36 -0.90 -1.67; Ti 1.36 -0.90 -1.67; Ti -2.85 1.53 -1.02; Ti 2.85 1.53 -1.02; Ti 0.00 0.24 -3.80; Ti 0.00 -3.53 -2.19"}, "site at the brink": {"energy_over_the_terrace_site_eV": -0.014, "nearest_neighbours_A": "1 Ti at 2.17, 1 Ti at 2.19, 1 Ti at 2.27", "distance_beyond_the_edge's_row_A": -1.03, "height_over_the_edge's_row_A": 1.51, "most_displaced_atom_of_the_slab": "Ti, by 0.20 Å", "adatom's_Hirshfeld_moment_muB_along_the_top_layer's": -0.02, "change_in_the_work_function_eV": 0.02, "atoms_around_the_adatom_A": "Fe 0.00 0.00 0.00; Ti -0.10 -1.14 -1.84; Ti 1.28 1.31 -1.20; Ti -1.45 1.29 -1.17; Ti 2.70 -1.05 -1.54; Ti -2.94 -1.07 -1.55; Ti 1.41 0.02 -3.72; Ti -1.63 0.02 -3.70; Ti -0.12 2.45 -3.27"}, "saddle of the descent by a hop": {"energy_over_the_terrace_site_eV": 1.257, "nearest_neighbours_A": "2 Ti at 2.16, 1 Ti at 2.25", "distance_beyond_the_edge's_row_A": -0.05, "height_over_the_edge's_row_A": 1.01, "most_displaced_atom_of_the_slab": "Ti, by 0.48 Å", "adatom's_Hirshfeld_moment_muB_along_the_top_layer's": -0.23, "change_in_the_work_function_eV": 0.07, "adatom's_rough_share_of_the_motion_along_the_path": 0.86, "atoms_around_the_adatom_A": "Fe 0.00 0.00 0.00; Ti 1.91 0.28 -0.96; Ti -1.91 0.27 -0.96; Ti 0.00 -1.83 -1.30; Ti 0.00 1.10 -2.52; Ti -1.51 -1.10 -3.42; Ti 1.51 -1.10 -3.42; Ti -2.89 -2.35 -1.39; Ti 2.90 -2.35 -1.39"}, "saddle of the descent by exchange": {"energy_over_the_terrace_site_eV": 0.205, "nearest_neighbours_A": "1 Ti at 2.14, 1 Ti at 2.27, 1 Ti at 2.45, 1 Ti at 2.52", "distance_beyond_the_edge's_row_A": -1.08, "height_over_the_edge's_row_A": 1.32, "most_displaced_atom_of_the_slab": "Ti, by 0.47 Å", "adatom's_Hirshfeld_moment_muB_along_the_top_layer's": -0.53, "change_in_the_work_function_eV": 0.0, "adatom's_rough_share_of_the_motion_along_the_path": 0.27, "atoms_around_the_adatom_A": "Fe 0.00 0.00 0.00; Ti -0.79 1.74 -0.98; Ti 0.89 -1.33 -1.61; Ti 1.88 1.16 -1.06; Ti -1.93 -0.93 -1.31; Ti -0.48 0.09 -3.42; Ti -3.67 1.38 -1.03; Ti 0.81 2.54 -3.07"}, "site at the step's foot": {"energy_over_the_terrace_site_eV": -0.763, "nearest_neighbours_A": "1 Ti at 2.08, 1 Ti at 2.34, 1 Ti at 2.37, 1 Ti at 2.38", "distance_beyond_the_edge's_row_A": 1.67, "height_over_the_edge's_row_A": -0.49, "most_displaced_atom_of_the_slab": "Ti, by 0.43 Å", "adatom's_Hirshfeld_moment_muB_along_the_top_layer's": 0.0, "change_in_the_work_function_eV": 0.04, "atoms_around_the_adatom_A": "Fe 0.00 0.00 0.00; Ti 0.00 -2.04 0.41; Ti 0.00 1.89 -1.37; Ti 1.41 -0.62 -1.80; Ti -1.42 -0.62 -1.80; Ti 2.85 -1.69 0.13; Ti -2.86 -1.69 0.13; Ti 2.83 1.64 -1.10; Ti -2.84 1.64 -1.10; Ti 0.00 -3.15 -2.30; Ti 1.51 1.49 -3.58; Ti -1.52 1.49 -3.58"}, "saddle along the step's foot": {"energy_over_the_terrace_site_eV": -0.525, "nearest_neighbours_A": "1 Ti at 2.11, 2 Ti at 2.41, 2 Ti at 2.51", "distance_beyond_the_edge's_row_A": 1.81, "height_over_the_edge's_row_A": -0.49, "most_displaced_atom_of_the_slab": "Ti, by 0.15 Å", "adatom's_Hirshfeld_moment_muB_along_the_top_layer's": 0.0, "change_in_the_work_function_eV": 0.11, "adatom's_rough_share_of_the_motion_along_the_path": 0.45, "atoms_around_the_adatom_A": "Fe 0.00 0.00 0.00; Ti 0.00 -0.76 -1.97; Ti -1.37 -1.97 0.16; Ti 1.38 -1.97 0.16; Ti -1.43 1.66 -1.22; Ti 1.44 1.66 -1.22; Ti -2.93 -0.81 -1.77; Ti 2.94 -0.81 -1.78; Ti 0.00 1.44 -3.63"}}, "clean_surface": {"work_function_eV": {"PBEsol": 4.04, "r²SCAN+rVV10": 3.88, "RPBE": 3.73}, "largest_Hirshfeld_moment_of_an_atom_muB": {"PBEsol": 0.6, "r²SCAN+rVV10": 1.8, "RPBE": 1.23}}, "free_atom": {"moment_muB": {"PBEsol": 4.0, "r²SCAN+rVV10": 4.0, "RPBE": 4.0}}, "notes_on_the_results": {"doubts": ["The search met a structure in which the atom has gone beneath the surface, or displaced or reacted with its atoms, and which is 0.40 eV lower in r²SCAN+rVV10 and 0.10 eV lower in RPBE. So any barriers are those of a metastable adatom, and the barrier to that structure, which wasn't calculated, may be lower.", "The separate search in r²SCAN+rVV10 gave a lower barrier for hopping along the step's foot. Its saddle isn't quite PBEsol's, so the difference may be a missed path's, and not the functional's.", "The methods give the adatom unlike spins at its lowest site, with 0.0 μB in PBEsol, 1.9 μB in r²SCAN+rVV10 and 0.4 μB in RPBE."]}, "run_times": ["r²SCAN+rVV10 relaxation of a bulk metal in the DFT code (2 atoms): 12 s on 8 vCPUs (AMD EPYC).", "r²SCAN+rVV10 relaxation of a clean slab (108 atoms): 9,922 s on 16 vCPUs (AMD EPYC).", "PBEsol relaxation of a bulk metal in the DFT code (2 atoms): 9 s on 8 vCPUs (AMD EPYC).", "PBEsol relaxation of a clean slab, 2 runs (108 atoms): 1,695 to 2,604 s each on 16 vCPUs (AMD EPYC, Intel Xeon).", "search for sites and paths on the learned potential PET-OMat-S v1.0.0 (109 atoms): 501 s on 8 vCPUs (AMD EPYC).", "PBEsol single points that steer the search in the DFT code, 8 runs (109 atoms): 35 to 111 s each on one H100.", "search for sites and paths on the learned potential PET-OMat-S v1.0.0, corrected to the DFT points so far, 17 runs (109 atoms): 403 to 1,935 s each on 8 vCPUs (AMD EPYC, Intel Xeon).", "PBEsol points that settle a minimum, and its search for lower states, in the DFT code, 3 runs (109 atoms): 97 to 137 s each on one H100.", "PBEsol points that settle a saddle, and its search for lower states, in the DFT code, 6 runs (109 atoms): 98 to 354 s each on one H100.", "PBEsol single point of a clean slab, with the search for lower states, in the DFT code (108 atoms): 4,026 s on 16 vCPUs (Intel Xeon 6975P-C).", "PBEsol states of a free atom in the DFT code (1 atoms): 20 s on 8 vCPUs (AMD EPYC).", "PBEsol single points for the adatom's vibrations in the DFT code, 4 runs (109 atoms): 64 to 89 s each on one H100.", "r²SCAN+rVV10 single point of a clean slab, with the search for lower states, in the DFT code (108 atoms): 5,399 s on 16 vCPUs (AMD EPYC 9755).", "r²SCAN+rVV10 states of a free atom in the DFT code (1 atoms): 74 s on 8 vCPUs (AMD EPYC).", "r²SCAN+rVV10 points that settle a minimum, and its search for lower states, in the DFT code, 8 runs (109 atoms): 139 to 320 s each on one H100.", "r²SCAN+rVV10 points that settle a saddle, and its search for lower states, in the DFT code, 13 runs (109 atoms): 142 to 1,022 s each on one H100.", "r²SCAN+rVV10 single points that steer the search in the DFT code, 9 runs (109 atoms): 42 to 118 s each on one H100.", "RPBE relaxation of a bulk metal in the DFT code (2 atoms): 9 s on 8 vCPUs (AMD EPYC).", "RPBE relaxation of a clean slab, 2 runs (108 atoms): 930 to 3,519 s each on 16 vCPUs (Intel Xeon).", "RPBE single point of a clean slab, with the search for lower states, in the DFT code (108 atoms): 2,625 s on 16 vCPUs (AMD EPYC 9755).", "RPBE states of a free atom in the DFT code (1 atoms): 76 s on 8 vCPUs (AMD EPYC).", "RPBE points that settle a minimum, and its search for lower states, in the DFT code, 5 runs (109 atoms): 79 to 149 s each on one H100.", "RPBE points that settle a saddle, and its search for lower states, in the DFT code, 13 runs (109 atoms): 80 to 178 s each on one H100.", "RPBE single points that steer the search in the DFT code, 4 runs (109 atoms): 26 to 74 s each on one H100.", "search for sites and paths on the learned potential PET-OMat-S v1.0.0, corrected to the DFT points so far (109 atoms): 1,034 s on 16 vCPUs (AMD EPYC)."]}